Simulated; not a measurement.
{"formula": "LaYO3", "space_group": "Ibca", "property": "a calculation that gave no result", "of": {"calculation": "a search for hops corrected by DFT", "settings": {"ion": "La", "by": "interstitial", "directions": 1}}, "method": {"name": "a search for hops corrected by DFT, for the crystal as relaxed in r²SCAN", "program": "UPET 0.3.1, and the DFT code"}, "notes": ["The remaining notes are on the crystal's structure and ground state.", "The gap in r²SCAN is typically 20 to 30% too narrow, by our tests."], "caution": "The crystal's structure or ground state is in some doubt; see the notes after the results.", "structure": {"cell": {"a": 10.971, "b": 10.992, "c": 11.023}, "sites": [["La", "8a", 0, 0, 0], ["La", "8d", 0.25, 0.2236, 0], ["Y", "8c", 0.2182, 0, 0.25], ["Y", "8e", 0, 0.25, 0.2779], ["O", "16f", 0.098, 0.142, 0.1342], ["O", "16f", 0.1308, 0.1037, 0.8497], ["O", "16f", 0.1404, 0.1262, 0.3907]], "relaxed_in": "r²SCAN", "starting_structure": "an ordered model of a disordered alloy, made by putting other elements into a structure from the Materials Project or the Crystallography Open Database and relaxing it with the learned potential PET-OMat"}, "ground_state": {"method": "r²SCAN", "program": "dft", "energy_above_hull_meV_per_atom": 32, "magnetic_order": "none"}, "notes_on_the_results": {"notes": ["No barrier is given for interstitial La, since DFT didn't settle the saddle in 10 steps from the learned potential's structure. The search ran in the learned potential PET-OMat, in a supercell of 80 atoms that repeats every 11.0 Å, with the crystal's lattice held. The interstitial is made by adding La³⁺, against a uniform background charge. A real interstitial may take a lower charge than that. As the potential relaxes it in this supercell, without DFT, the interstitial can rest in several forms. Form A is a pair of La atoms 3.10 Å apart that share one La1 site. Form B, which is 0.19 eV higher, is at (0.25, 0.25, 0.25), with 6 O at 2.38 Å and 4 Y at 3.08 Å. Form C, which is 0.43 eV higher, is at (0.49, 0.00, 0.25), with 6 O at 2.23 to 2.55 Å and 4 Y at 2.88 to 3.30 Å. In r²SCAN, form A is the lowest, and form B is 0.69 eV higher and form C is 0.78 eV higher. Energies are counted from the interstitial's lowest form, and the potential's values, in the same supercell, are in brackets. Those values, all of the potential's other figures below and the lengths of the hops come from structures that the potential relaxed and DFT didn't. The interstitial's hops calculated in r²SCAN are one from form A to form C, in which 2 atoms move together, by 1.94 and 1.46 Å, with its saddle at 0.97 eV (0.87); one from form A to form B, in which 2 atoms move together, by 3.17 and 1.46 Å, at 1.24 eV (0.92); one from form A to form B, in which 3 atoms move together, by 3.18, 2.78 and 1.46 Å, at 1.26 eV (1.21); one from form A to form A, in which 4 atoms move together, by 3.18, 3.18, 1.46 and 1.46 Å, at 1.43 eV (1.21). DFT's steps broke off before they had settled the saddle at 1.26 eV, so that energy is only the last step's, and is no result. The potential's own energies, on structures that it relaxed and DFT didn't, give 0.87 eV in this supercell. Taken as they stand, DFT's give a path along c at 0.97 eV. That figure comes from a run that broke down, so it is no result. Within one search, any second potential only recalculates the energies, with no atom moved, and its figures aren't given here.", "The remaining notes are on the crystal's structure and ground state.", "Another structure of this formula, one from the Materials Project in space group Pnma, lies 16 meV per atom below the crystal."]}, "run_times": {"this_calculation": ["The learned potential PET-MAD, relaxations and nudged elastic bands for an interstitial's hops, then single points of the smaller cell in PET-OMat (81 atoms, at least 7 paths, minima and saddles relaxed again with 321 atoms): 26 min on 16 vCPUs (AMD EPYC).", "The learned potential PET-OMat, relaxations and nudged elastic bands for an interstitial's hops, then single points of the smaller cell in PET-MAD (81 atoms, at least 7 paths, minima and saddles relaxed again with 321 atoms): 19 min on 16 vCPUs (AMD EPYC).", "The learned potential PET-OMat, finite-difference Hessian to precondition DFT's steps, 7 runs (81 atoms): 47 to 68 s each on 4 vCPUs (AMD EPYC), summing to 7.0 min.", "r²SCAN single point, 41 runs (81 atoms, 1 k-point, charged cell): 23 to 37 s each on 4 vCPUs (AMD EPYC), summing to 20 min.", "Together these used 14 vCPU-hours."]}}